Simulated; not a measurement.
{"formula": "Rb2Li14Pb3O14", "space_group": "Immm", "property": "point defect", "of": {"defect": "Mg on Li's site", "site": ["Li", "4g", 0, 0.3421, 0]}, "method": {"name": "r²SCAN supercell at one k-point, searched from several starting structures in PBEsol, relaxed in VASP, given its energies by single points in our DFT code, corrected for its size, and set against HSE06's band edges", "program": "VASP 6.6.1 for the supercells' structures, with our DFT code for their energies, our DFT code for the band edges and the permittivity, and pydefect 0.10.1 for the correction", "known_error": "Twenty donors' levels were 0.15 eV from measured ones on average, but the seven deeper than 0.1 eV were 0.4 off and the worst 1.4; formation energies were 0.5 eV off for Schottky and Frenkel pairs, nearly all in halides, and a like calculation of neutral oxygen vacancies was 0.8 eV off. All those tests but the oxygen vacancies' had VASP's energies for the supercells, and not our DFT code's. The cells weren't relaxed again in our DFT code, which would usually change the energies only slightly."}, "notes": ["Charges from +1 to −1 were calculated, in a supercell of 132 atoms whose images lie 10.8 Å apart. There, at one mean-value k-point, away from Γ, VASP relaxed twelve defect structures with PBEsol, and then, with r²SCAN, the best at each charge that the defect held. A relaxation stops, often at its first step in the second functional, once it is predicted to gain under 4 meV more in the first or 8 meV in the second, and that gain is counted. One that runs out of steps may have up to 50 meV left. The size correction (after Kumagai and Oba) uses a static permittivity of 8.5 to 14.4 by axis. Of three sites it is on the one that is lowest at a charge of +1, by 0.01 and 0.02 eV in PBEsol. Its other charges were started only there, and on another site its levels may differ.", "Only the nearest neighbours are listed, so longer bonds may be left out. In such a compound of Pb, HSE06's gap may be too wide as well as too narrow, and the levels' depths err with it. The edges' error also passes into the formation energies of charged states, and of those with a shallow or localised carrier.", "The remaining notes are on the crystal's structure and ground state.", "The gap in r²SCAN is typically 20 to 30% too narrow, by our tests."], "caution": "Some of these results are doubtful; see the notes after them.", "values": {"host_band_gap_eV": 3.42, "stable_charges": [1, 0], "further_charges_may_be_stable": true, "transition_levels": [{"charges": "+1/0", "above_valence_band_eV": null, "below_conduction_band_eV": null}], "formation_energy_with_fermi_level_at_valence_band_top_eV": {"+1": -1.15, "0": null}, "formation_energy_with_fermi_level_in_mid_gap_eV": 0.56, "growth_for_these_energies": {"favours_the_defect": "most", "chemical_potentials_from_elements_at_0_K_eV": {"Mg": -4.51, "Li": -2.25}, "in_equilibrium_with": ["solid Li₂O from the Materials Project", "solid MgO from the Materials Project", "solid PbO from the Materials Project", "solid Rb₂Pb₂O₃ from the Materials Project"]}, "unpaired_electrons": {"+1": 0, "0": 1}}, "structure": {"cell": {"a": 7.27, "b": 7.958, "c": 12.837}, "sites": [["Rb", "4e", 0.2671, 0, 0], ["Li", "4g", 0, 0.3421, 0], ["Li", "8l", 0, 0.3547, 0.2688], ["Li", "16o", 0.2273, 0.344, 0.1345], ["Pb", "2c", 0.5, 0.5, 0], ["Pb", "4i", 0, 0, 0.228], ["O", "4f", 0.2048, 0.5, 0], ["O", "8l", 0, 0.187, 0.3728], ["O", "8l", 0, 0.2184, 0.1289], ["O", "8m", 0.2915, 0, 0.2497]], "relaxed_in": "r²SCAN", "starting_structure": "a calculated one from the Materials Project"}, "ground_state": {"method": "r²SCAN", "program": "our DFT code", "energy_above_hull_meV_per_atom": 0, "magnetic_order": "none"}, "notes_on_the_results": {"notes": ["Aligned by the mean electrostatic potential, HSE06's valence-band top lies 0.65 eV below r²SCAN's, and its conduction-band bottom 0.22 eV above r²SCAN's, whose gap is 2.55 eV with the supercell's settings. These values leave out spin–orbit coupling, which widens the ground state's gap by 0.02 eV. Unless it is said below, a deep level stays put while those edges move, so its depth changes by that edge's shift.", "The formation energies and levels are from single points in our DFT code with r²SCAN, at the same k-point, on the structures that VASP relaxed: the perfect cell's and the defect's at a charge of +1, and also as the trapped electron distorts it. The elements' energies are our DFT code's too, as the chemical potentials are. The structures, the spins, the orbitals that decide which states count and the relaxation that follows a capture are VASP's. So are r²SCAN's own gap and band edges above.", "It isn't known whether the defect can turn negative.", "At a charge of +1, it has 4 O at 1.93 Å, where Li had 4 O at 1.94 Å. At a charge of 0 the defect has the localised electron. 28% of its orbital is on one Pb, with 57% in all on five O nearby. The Pb's 6 bonds to O, of 2.13 to 2.38 Å, lengthen by between 0.06 and 0.34 Å.", "The following capture's numbers are only for information, and aren't settled, since the energy of one of its two charges isn't. At a charge of 0 the defect can capture a hole from the valence-band top, which frees 2.60 eV. The atoms then move, by 2.4 amu^½ Å in mass-weighted distance, and give 1.14 eV to phonons, so the emission peaks at 1.46 eV. Of that relaxation, 0.32 eV is the correction for the cell's size, mostly for the ions' polarisation beyond it. The motion and its forces are only those within the cell. By the forces that set off that motion, the phonons' mean energy is 62 meV, and so the Huang–Rhys factor is 19. That makes the band 0.62 eV wide at half its height in the cold, and 0.68 eV at 300 K. The two states' parabolas cross 0.47 eV up, which is the classical barrier to capture without light. Any error in HSE06's gap passes into these energies.", "At a charge of −1 the extra electrons spread widely from each of the search's usual starting structures that settled in PBEsol, whose conduction band lies too low. So four distorted starting structures were relaxed again at a k-point where that band lies 0.26 eV higher. None gave a settled structure with those electrons localised in the gap. A DX centre isn't ruled out.", "At a charge of 0 the electron is loosely trapped. In our tests such ones came out up to 1.1 eV deeper than in HSE06, so that charge's energy and levels aren't settled.", "These numbers aren't settled, and are only for information. With the Fermi level at the valence-band top, the formation energy came out at 1.45 eV at a charge of 0. A localised carrier's energy is from an orbital of the distorted cell without it, and moves with its band edge from r²SCAN to HSE06. Counted from the valence-band top, the runs put the level (+1/0) at 2.60 eV.", "O₂ is taken as no richer than at 1000 K and 1 bar, and all else is at 0 K. With the Fermi level less than 1.15 eV above the valence-band top its energy is below zero, so it would form until it had pushed the Fermi level back."]}, "run_times": {"this_property": ["Our DFT code, r²SCAN single point (33 atoms, 32 k-points): 19 s on 4 vCPUs (AMD EPYC).", "Our DFT code, HSE06 single point with band energies (33 atoms, 32 k-points, bands at 2 k-points): 2.3 min on 16 vCPUs (AMD EPYC).", "Our DFT code, r²SCAN single point with band energies (33 atoms, 4×4×4 k-mesh, bands at 4 k-points): 7 s on 16 vCPUs (AMD EPYC).", "Our DFT code, r²SCAN DFPT Γ-point phonons, permittivity and Born charges with their ground state (33 atoms, 48 k-points, further k-points of its own for the field's response): 89 s on 16 vCPUs (AMD EPYC).", "pydefect, finite-size charge corrections, 19 runs: 2 to 5 s each on 4 vCPUs, summing to 57 s.", "Our DFT code, r²SCAN single point, 3 runs (132 atoms, 1 k-point): from 34 s to 50 s (charged cell) on 4 vCPUs (Intel Xeon), summing to 2.2 min.", "Our DFT code, r²SCAN single point with band energies (33 atoms, 4×4×4 k-mesh, bands at 14 k-points): 33 s on 4 vCPUs (Intel Xeon).", "Its runs, timed or not, include those on the perfect crystal, and any on an element, but not those behind its hull of competing phases."]}}